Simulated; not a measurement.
{"material": "amorphous Ti₀.₉Ta₀.₁O₂.₀₅ on 4H-SiC", "family": "amorphous insulators on GaN and silicon carbide", "design": {"channel": "4H-SiC", "host": "Ti", "guest": "Ta", "share": 0.1, "nitrogen": 0}, "what": "band alignment of amorphous Ti₀.₉Ta₀.₁O₂.₀₅ on 4H-SiC(0001)", "method": "The line-up is the mean of 9 stacks in r²SCAN, and the insulator's edges are the median of 6 vibrating cells in dielectric-dependent PBE0. All were quenched with the learned potential PET-MAD. The channel's edges are HSE06's, with spin–orbit coupling. The code is our DFT code, but for the channel's lattice and spin–orbit shift and the permittivity, which are VASP's. The interfaces are abrupt, with no interlayer. A stack has a gap if r²SCAN gives it over 0.3 eV at its one k-point. The others are averaged in, and the barriers are unsound if they are the majority. VASP is version 6.6.1, in our patched build r9 for the channel, and our patched build r10 for the permittivity. Stacks and cells of the glass are tested by their structures, with limits of our own, and those that fail are left out of the means. A stack fails if no chain of bonds leads through its insulator, if it holds a molecule of N₂, or if it partly crystallised. A cell of the glass fails for either of the last two reasons, and also counts as partly crystallised if neighbouring cations' bond-order vectors q₆ overlap by over 0.5 on average. One with a bond between two anions is also run in r²SCAN on 2×2×2 k-points, and fails unless it has a gap of at least 0.5 eV there. Any that fail several tests are counted under only one. The method's own check against measurements was made without these tests. In 4 of the 6 cells of the glass that count, the conduction edge passes over a different number of empty levels in the snapshot than at rest, so its shift with the vibrations is partly a change of level. PET-MAD gives forces in two ways, as the gradient of its energy and by a quicker direct prediction, which needn't agree with it. The glass alone was quenched with the gradient. The stacks, and the glasses in the method's own check against measurements, were quenched with the direct forces. On average, the middles of the stacks' films are 89% as dense as the glass. The optical permittivity is from r²SCAN in VASP.", "check_against_measurements": {"summary": "Barriers for holes were compared with 18 photoemission values from three groups, mostly of simple oxides on GaN. A change of insulator within one group's values was 0.63 eV off, against 1.03 eV for predicting no change, but among the metal oxides alone it was hardly better than predicting no change. Barriers for electrons failed the same check (1.6 eV off, no better than no change), and oxynitrides, the interface's own dipole and the other properties are unchecked.", "properties": {"barrier for holes": {"bar": "missed, with an error in a change of 0.63 eV, where 0.5 was allowed and predicting no change gives 1.03", "least_change_taken_as_resolved": "0.65 eV"}}, "failed": {"barrier for electrons": "an error in a change of 1.63 eV, against a bar of 0.50 and 1.60 for predicting no change"}}, "known_limit": "Against 12 measured cases on GaN and SiC, ten of this method's conduction edges were within about 0.8 eV, as often high as low. MgO's was about 3 eV too low, and that of an oxide of Al and Ti 1.5 eV too high. So a change in the barrier for electrons between insulators was no better than predicting none.", "caveats": ["By our own rule, a cell is partly crystallised if its cations' strongest Bragg peak is over half a perfect crystal's. Glassy ones have 0.15 to 0.4 of it, and some lie between.", "The hybrid's gaps of these glasses can miss those of real films by about 2 eV either way. Silica's is 9.9 eV against a measured 8.9 (Afanas'ev and Stesmans, 2000), and MgO's barriers on GaN are 2.3 eV for holes and 0.1 for electrons, against a measured 1.2 and 2.8 (Supardan and colleagues, 2019)."], "percent_of_stacks_with_a_gap": 100.0, "channel_gap_ev": 3.137, "values": {"electron_barrier_ev": -0.187, "hole_barrier_ev": 1.867, "insulator_gap_ev": 4.817, "density_g_cm3": 3.659, "optical_permittivity": 4.403}, "standard_errors_of_sampling": {"electron_barrier_ev": 0.13, "hole_barrier_ev": 0.135, "insulator_gap_ev": 0.173, "density_g_cm3": 0.087, "optical_permittivity": 0.13}, "tests_of_the_structures": {"stacks": {"calculated": 10, "passed": 9, "partly_crystallised": 1}, "cells_of_the_glass": {"calculated": 6, "passed": 6}}, "definitions": "The barrier for holes is the channel's valence edge less the insulator's, and that for electrons is the insulator's conduction edge less the channel's. By our own rule, the glass's valence edge passes over one filled level for every 20 anions, which in oxides usually puts it 0.2 to 0.7 eV under the highest, and with nitrogen can put it further. Its conduction edge passes over up to as many empty levels that are spread over fewer than ten atoms.", "run_times": ["r²SCAN and HSE06 on the channel's crystal in our DFT code (8 atoms): 8 s on 16 vCPUs (Intel Xeon).", "melt and quench of the insulator on the channel with PET-MAD, 10 runs (287 atoms): 739 to 6,506 s each on 16 vCPUs (AMD EPYC, Intel Xeon).", "r²SCAN relaxation of the stack in our DFT code, 10 runs (383 atoms): 251 to 611 s each on 16 vCPUs (Intel Xeon).", "melt, quench and vibrations of the glass with PET-MAD, on its energy's gradient, 6 runs (107 atoms): 3,656 to 4,447 s each on 4 vCPUs (AMD EPYC).", "r²SCAN relaxation of the glass in our DFT code, 6 runs (107 atoms): 217 to 1,549 s each on 16 vCPUs (AMD EPYC, Intel Xeon).", "levels of the glass in our DFT code, once with HSE06 and twice with dielectric-dependent PBE0, 6 runs (107 atoms): 373 to 1,463 s each on 16 vCPUs (AMD EPYC, Intel Xeon)."]}